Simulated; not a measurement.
{"formula": "SrSbTeO6", "space_group": "P-31c", "property": "refractive index and optical absorption", "method": {"name": "r²SCAN by independent particles, moved to HSE06's gap, without excitons, local fields, phonons or spin–orbit coupling", "program": "dft", "known_error": "We have no test on magnets, and in our tests on 54 other crystals with direct gaps over 1.2 eV, it missed the refractive index measured below the gap by 3% on average."}, "notes": ["The onsets share the error of HSE06's gap. We have no test on such magnets, and in our tests on 44 magnetic insulators of 3d metals HSE06 missed the measured gap by 0.7 eV on average.", "The remaining notes are on the crystal's structure and ground state.", "r²SCAN can choose the wrong magnetic order, or give one to a crystal that really has none.", "By the formula's charges, its Sb or Te has a partly filled s shell, so in the real crystal those ions may split into two valences, and have no moments. In our tests the lowest forms of BaBiO₃, SrBiO₃ and BiO₂ had two Bi sites and no moments."], "caution": "Some of these results are doubtful; see the notes after them.", "values": {"refractive_index_at_long_wavelengths": 2.26, "electronic_permittivity": 5.09, "refractive_index_at_589_nm": 1.73, "refractive_index_at_589_nm_by_polarisation": {"across c": 1.65, "along c": 1.88}, "birefringence_at_long_wavelengths": 0.637, "birefringence_at_589_nm": 0.456, "abbe_number": null, "onset_of_direct_absorption_at_1_per_μm_eV": 1.23, "onset_above_band_gap_eV": 0.33, "onset_of_direct_absorption_at_10_per_μm_eV": 1.27, "direct_absorption_at_589_nm_per_μm": 0, "efficiency_of_an_ideal_solar_cell_0.5_μm_thick_by_direct_absorption_percent": 11.1}, "structure": {"cell": {"a": 5.406, "c": 10.715}, "sites": [["Sr", "2b", 0, 0, 0], ["Sb", "2c", "1/3", "2/3", 0.25], ["Te", "2d", "2/3", "1/3", 0.25], ["O", "12i", 0.0085, 0.3806, 0.1459]], "relaxed_in": "r²SCAN", "starting_structure": "a calculated one from the Alexandria database"}, "ground_state": {"method": "r²SCAN", "program": "dft", "energy_above_hull_meV_per_atom": 128, "magnetic_order": "antiferromagnetic"}, "notes_on_the_results": {"notes": ["Every transition is moved up by 0.72 eV, which makes the least direct gap 1.16 eV, as in HSE06. The band gap in HSE06 is 0.90 eV, and without phonons nothing is absorbed between the two.", "The transition across r²SCAN's least direct gap is forbidden or nearly so: its Kane energy 2|p|²/m is under 0.01 eV. No transition at that point up to 3.0 eV higher has a mean Kane energy of 1 eV.", "The polarisations' onsets lie close together: their spread, from where one reaches 1 per μm to where all do, is 0.07 eV.", "Up to 8 eV, the mean ε₂, smoothed by 0.1 eV, has peaks of 9.4 at 1.3 eV, 1.7 at 3.7 eV and 2.4 at 4.7 eV.", "The mean index rises by 0.3621 from 656 to 486 nm, for an Abbe number of 2.0, which doesn't count, since the crystal absorbs at or near those wavelengths.", "Sunlight (AM1.5G) offers 52.1 mA/cm² above the band gap of 0.90 eV, of which a film 500 nm thick on a mirror, with no reflection at its front, absorbs 20.4 by direct transitions. With only the radiative loss of a perfect absorber with that gap, a film's efficiency would be 11.1%. That is as uncertain as the absorption near the edge.", "The shift exceeds the gap that it corrects, so the strength of the absorption near the edge is uncertain. Where that absorption is strong, the index is uncertain too, even at long wavelengths. In a magnet one shift for all transitions is crude, and those within an ion's own shell, which colour many such crystals, are missing. If p, d or f levels of Sb and Te form a band edge, spin–orbit coupling mixes them, which can brighten a weak or forbidden transition, though not one that parity forbids.", "The order of its spins splits polarisations that the given structure makes alike, so the spread of the onsets is unsure, and the birefringence may owe something to that order.", "The remaining notes are on the crystal's structure and ground state.", "The ground state's band edges weren't searched for again with spin–orbit coupling, so its gap with that may be too wide.", "In r²SCAN, a gap as narrow as this crystal's is often half the real one, or less."]}, "run_times": {"this_property": ["HSE06 single point with band energies (36 atoms, 16 k-points, bands at 5 k-points, spin-polarised): 2.0 min on 32 vCPUs (AMD EPYC).", "r²SCAN single point with independent-particle optics (36 atoms, 192 k-points, 287 bands, k·p interpolation between the k-points, spin-polarised): 4.7 min on 16 vCPUs (AMD EPYC).", "r²SCAN single point with independent-particle optics (36 atoms, 192 k-points, 1 k-point for the optics, 62 empty bands, spin-polarised): 1.7 min on 16 vCPUs (AMD EPYC).", "Together these used 2.8 vCPU-hours."]}}